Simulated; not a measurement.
{"formula": "Ba7Au4O", "space_group": "C2/m", "property": "band gap", "method": {"name": "HSE06, without phonons or spin–orbit coupling", "program": "dft", "known_error": "In our tests HSE06 closed several narrow gaps, of up to 0.3 eV, and an optical one of 0.75 eV. A zero can also be false where the real crystal has a lower symmetry."}, "notes": ["The calculation keeps the crystal's symmetry, so it could miss a gap that needs orbitals or charges to order, or atoms to pair."], "values": {"band_gap_eV": 0.0, "band_gap_with_spin_orbit_eV": null}, "structure": {"cell": {"a": 17.4, "b": 5.479, "c": 12.129, "beta": 130.62}, "sites": [["Ba", "2a", 0, 0, 0], ["Ba", "4i", 0.1356, 0, 0.549], ["Ba", "4i", 0.2861, 0, 0.1483], ["Ba", "4i", 0.4357, 0, 0.7513], ["Au", "4i", 0.083, 0, 0.7896], ["Au", "4i", 0.2231, 0, 0.3602], ["O", "2b", 0, 0.5, 0]], "relaxed_in": "r²SCAN", "starting_structure": "a calculated one from the Alexandria database"}, "ground_state": {"method": "r²SCAN", "program": "dft", "energy_above_hull_meV_per_atom": 90, "band_gap_eV": 0.0, "band_gap_with_spin_orbit_eV": 0.0, "magnetic_order": "none"}, "notes_on_the_results": {"notes": ["HSE06 with spin–orbit coupling wasn't run, since so plain a metal would have no gap with it either."]}, "run_times": {"this_property": ["HSE06 single point with band energies (12 atoms, 45 k-points, bands at 14 k-points): 38 s on 32 vCPUs (AMD EPYC)."]}}